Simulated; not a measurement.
{"material": "Mg(0001) on B-ended ScB₂(11−21) (aluminium diboride structure)", "family": "metal films on borides", "design": {"metal": "Mg(0001)", "substrate": "ScB2(11-21):B"}, "interface": "Mg(0001) on B-ended ScB₂(11−21) (aluminium diboride structure)", "metal_structure": "hcp", "model": "A clean film on a clean face, at 0 K. It is strained to a common cell with at least six of its atoms to a layer, and never to a smaller one or a multiple of that, even where the two lattices match, so it usually meets the face at many different sites. The work of adhesion is the work to part them, or twice the metal's surface energy if that is less. The contact angle follows from it by the Young–Dupré equation.", "method": "r²SCAN+rVV10 with PAW at 450 eV, in the DFT code. The learned potential PET-MAD searched for the face's reconstruction and the film's placing, and DFT relaxed the lowest that it found, with the ceramic's lower half held and the film's outer layers rigid. There is no dipole correction. Each material's crystal and surface energy, and an insulator's band edges, were calculated once beforehand, and aren't among this design's timed runs.", "check_against_measurements": {"summary": "The work of adhesion was compared with published wetting, mostly read at second hand (Samsonov 1973, Passerone 2006 and 2007, and others). Nearly all is of liquid drops, whose works were divided by 0.78, the median ratio of the liquids' measured tensions to the calculated surface energies. On 18 pairs, changes were 1.21 J/m² off, against 1.36 for predicting none. All 18 were calculated to wet fully, though 13 were measured at over 90°, perhaps on oxidised faces. Each value is then twice the metal's surface energy, whatever the substrate. With one disputed pair, Cu on TiB₂, the method is no better than predicting no change. The height is unchecked. Those pairs are all on TiB₂, ZrB₂ and HfB₂, so the other borides are unchecked, as are films of Sb, Bi and compounds.", "properties": {"work of adhesion": {"bar": "missed, with an error in a change of 1.21 J/m² where at most 0.45 was allowed, and 55% of signs right where 80% were needed", "least_change_taken_as_resolved": "1.3 J/m²"}}}, "warnings": ["This face's ending names its highest atoms, or an ionic crystal's highest cation, which needn't make up its whole outer plane."], "caution": "Some of these results are doubtful; see the notes after them.", "work_of_adhesion_J_per_m2": 1.33, "work_to_part_J_per_m2": 2.62, "work_to_part_before_sides_relax_J_per_m2": 3.91, "work_to_part_by_PET_MAD_J_per_m2": 2.61, "given_back_as_sides_relax_J_per_m2": {"film": 0.78, "ceramic": 0.51}, "contact_angle_degrees": 0, "metal_surface_energy_J_per_m2": 0.66, "ceramic_surface_energy_mean_of_both_faces_J_per_m2": 3.21, "first_layer_above_highest_ceramic_atom_angstrom": 1.51, "first_layer_to_nearest_ceramic_atom": {"Mg–B": {"least_angstrom": 2.32, "mean_angstrom": 2.48, "film_atoms": 7, "film_atoms_near_the_least": 6, "near_means_within_angstrom": 0.35}, "Mg–Sc": {"least_angstrom": 2.98, "mean_angstrom": 3.16, "film_atoms": 7, "film_atoms_near_the_least": 6, "near_means_within_angstrom": 0.35}}, "in_the_top_angstrom_of_a_cell_of_the_bare_face": "2 B and 1 Sc", "area_angstrom2": 62.8, "film_principal_strains": [0.037, -0.014], "angle_as_laid_between_film_shortest_in_plane_bond_and_face_shortest_repeat_degrees": 23.5, "k_mesh": [5, 2, 1], "crystals": ["ScB₂ is indexed in P6/mmm, with a = 3.139 Å, c = 3.518 Å, as DFT relaxed it. It started from the Crystallography Open Database's entry 1510831, which PET-MAD relaxed first."], "structure_relaxed_by_PET_MAD": {"cell_angstrom": [[3.136, 4.443, 0.0], [-11.009, 4.443, 0.0], [0.0, 0.0, 28.546]], "elements": ["B", "B", "B", "B", "B", "B", "Sc", "Sc", "Sc", "B", "B", "B", "B", "B", "B", "Sc", "Sc", "Sc", "B", "B", "B", "B", "B", "B", "Sc", "Sc", "Sc", "B", "B", "B", "B", "B", "B", "Sc", "Sc", "Sc", "B", "B", "B", "B", "B", "B", "Sc", "Sc", "Sc", "B", "B", "B", "B", "B", "B", "Sc", "Sc", "Sc", "Mg", "Mg", "Mg", "Mg", "Mg", "Mg", "Mg", "Mg", "Mg", "Mg", "Mg", "Mg", "Mg", "Mg", "Mg", "Mg", "Mg", "Mg", "Mg", "Mg", "Mg", "Mg", "Mg", "Mg", "Mg", "Mg", "Mg", "Mg"], "positions_angstrom": [[-2.81, 4.248, 13.24], [-7.532, 4.256, 13.358], [1.89, 4.306, 13.255], [-1.833, 5.633, 13.262], [-6.522, 5.683, 13.344], [-0.271, 1.236, 13.229], [-5.212, 3.679, 12.678], [-6.818, 8.154, 12.66], [-0.494, 3.67, 12.706], [-3.938, 1.648, 11.917], [-5.514, 6.106, 11.952], [0.782, 1.674, 11.927], [-2.886, 3.14, 11.907], [-7.594, 3.158, 11.955], [1.829, 3.155, 11.94], [-1.58, 1.114, 11.185], [-3.153, 5.551, 11.19], [-7.863, 5.557, 11.238], [-1.832, 3.512, 10.492], [-6.547, 3.521, 10.509], [-8.124, 7.958, 10.498], [-0.794, 4.982, 10.496], [-5.509, 4.991, 10.508], [-10.215, 4.994, 10.495], [-4.199, 2.962, 9.774], [-5.774, 7.407, 9.786], [0.519, 2.965, 9.776], [0.244, 5.374, 9.064], [-4.471, 5.374, 9.064], [-9.186, 5.374, 9.064], [-1.847, 2.413, 9.064], [-3.426, 6.855, 9.064], [-8.141, 6.855, 9.064], [-0.516, 0.364, 8.363], [-2.096, 4.807, 8.363], [-6.81, 4.807, 8.363], [-5.509, 2.782, 7.606], [-7.089, 7.225, 7.606], [-0.794, 2.782, 7.606], [-4.467, 4.26, 7.607], [-9.182, 4.26, 7.607], [0.248, 4.26, 7.607], [-3.152, 2.225, 6.86], [-4.732, 6.668, 6.86], [1.563, 2.225, 6.86], [1.367, 4.654, 6.289], [-3.348, 4.654, 6.289], [-8.063, 4.654, 6.289], [-0.79, 1.596, 6.289], [-2.37, 6.038, 6.289], [-7.085, 6.038, 6.289], [-5.724, 4.04, 5.5], [-7.304, 8.483, 5.5], [-1.009, 4.04, 5.5], [-6.007, 7.706, 15.485], [-3.186, 9.005, 15.453], [-8.44, 9.482, 15.433], [-5.804, 10.789, 14.095], [-10.624, 10.774, 13.989], [-9.91, 13.404, 15.428], [-15.108, 10.682, 13.946], [-6.862, 9.29, 17.958], [-4.003, 10.568, 17.929], [-9.602, 11.21, 17.754], [-9.855, 7.99, 17.74], [-12.191, 13.096, 17.814], [-12.434, 9.969, 18.071], [-4.108, 7.316, 17.854], [-5.996, 7.666, 20.484], [-3.079, 8.935, 20.484], [-8.694, 9.57, 20.484], [-5.777, 10.839, 20.484], [-11.391, 11.474, 20.484], [-8.474, 12.743, 20.484], [-14.308, 10.204, 20.484], [-6.822, 9.358, 23.046], [-3.906, 10.627, 23.046], [-9.52, 11.262, 23.046], [-9.739, 8.089, 23.046], [-12.217, 13.166, 23.046], [-12.436, 9.993, 23.046], [-4.124, 7.454, 23.046]]}, "structure_relaxed_by_DFT": {"cell_angstrom": [[3.136, 4.443, 0.0], [-11.009, 4.443, 0.0], [0.0, 0.0, 28.546]], "elements": ["B", "B", "B", "B", "B", "B", "Sc", "Sc", "Sc", "B", "B", "B", "B", "B", "B", "Sc", "Sc", "Sc", "B", "B", "B", "B", "B", "B", "Sc", "Sc", "Sc", "B", "B", "B", "B", "B", "B", "Sc", "Sc", "Sc", "B", "B", "B", "B", "B", "B", "Sc", "Sc", "Sc", "B", "B", "B", "B", "B", "B", "Sc", "Sc", "Sc", "Mg", "Mg", "Mg", "Mg", "Mg", "Mg", "Mg", "Mg", "Mg", "Mg", "Mg", "Mg", "Mg", "Mg", "Mg", "Mg", "Mg", "Mg", "Mg", "Mg", "Mg", "Mg", "Mg", "Mg", "Mg", "Mg", "Mg", "Mg"], "positions_angstrom": [[-2.828, 4.257, 13.214], [-7.559, 4.267, 13.328], [1.878, 4.299, 13.232], [-1.854, 5.644, 13.241], [-6.546, 5.686, 13.321], [-0.278, 1.234, 13.208], [-5.225, 3.678, 12.679], [-6.836, 8.154, 12.656], [-0.506, 3.668, 12.731], [-3.953, 1.663, 11.886], [-5.533, 6.115, 11.926], [0.766, 1.684, 11.896], [-2.91, 3.139, 11.882], [-7.619, 3.163, 11.928], [1.804, 3.158, 11.905], [-1.589, 1.112, 11.187], [-3.158, 5.55, 11.188], [-7.874, 5.556, 11.232], [-1.84, 3.517, 10.481], [-6.554, 3.521, 10.501], [-8.135, 7.964, 10.487], [-0.802, 4.984, 10.487], [-5.516, 4.994, 10.501], [-10.227, 4.996, 10.484], [-4.205, 2.963, 9.768], [-5.782, 7.408, 9.78], [0.512, 2.965, 9.771], [0.244, 5.374, 9.064], [-4.471, 5.374, 9.064], [-9.186, 5.374, 9.064], [-1.847, 2.413, 9.064], [-3.426, 6.855, 9.064], [-8.141, 6.855, 9.064], [-0.516, 0.364, 8.363], [-2.096, 4.807, 8.363], [-6.81, 4.807, 8.363], [-5.509, 2.782, 7.606], [-7.089, 7.225, 7.606], [-0.794, 2.782, 7.606], [-4.467, 4.26, 7.607], [-9.182, 4.26, 7.607], [0.248, 4.26, 7.607], [-3.152, 2.225, 6.86], [-4.732, 6.668, 6.86], [1.563, 2.225, 6.86], [1.367, 4.654, 6.289], [-3.348, 4.654, 6.289], [-8.063, 4.654, 6.289], [-0.79, 1.596, 6.289], [-2.37, 6.038, 6.289], [-7.085, 6.038, 6.289], [-5.724, 4.04, 5.5], [-7.304, 8.483, 5.5], [-1.009, 4.04, 5.5], [-6.05, 7.701, 15.49], [-3.226, 9.013, 15.45], [-8.491, 9.506, 15.416], [-5.848, 10.803, 14.092], [-10.689, 10.808, 14.016], [-9.996, 13.458, 15.427], [-15.151, 10.698, 13.943], [-6.838, 9.329, 17.927], [-3.984, 10.593, 17.931], [-9.584, 11.261, 17.754], [-9.818, 8.041, 17.802], [-12.189, 13.134, 17.805], [-12.419, 9.993, 18.04], [-4.105, 7.34, 17.854], [-5.986, 7.675, 20.448], [-3.069, 8.944, 20.448], [-8.683, 9.579, 20.448], [-5.767, 10.848, 20.448], [-11.381, 11.483, 20.448], [-8.464, 12.752, 20.448], [-14.297, 10.214, 20.448], [-6.812, 9.367, 23.011], [-3.895, 10.637, 23.011], [-9.51, 11.271, 23.011], [-9.728, 8.098, 23.011], [-12.207, 13.175, 23.011], [-12.426, 10.002, 23.011], [-4.114, 7.464, 23.011]]}, "work_of_adhesion_is_capped": "The calculated work to part is larger than the metal's own work of cohesion, so the work of adhesion is the latter. The work to part is the interface's, and a margin of under about 0.1 J/m² doesn't settle which would break first.", "notes_on_the_results": {"warnings": ["The first layer's atoms have moved sideways against one another by 0.8 Å in rms, so that layer has turned or rearranged under the rest of the film, and the results are for that structure. In PET-MAD this placing takes 2.61 J/m² to part, against a median of 2.49 for all 16.", "The first layer has been pulled out of shape. For 1 of its 7 Mg, the nearest atom of the film's other layers is 4.16 Å away, against 3.14 Å as it was laid. Parting the film just behind that layer wasn't calculated.", "The ceramic's top, from which the height is taken, is at its highest B, and 0.24 Å above the bare face's. Of the atoms in its outer 1 Å, 6 of 6 B have risen by 0.12 to 0.24 Å and 1 of 3 Sc has sunk by 0.11 Å. The rest have kept their heights within 0.1 Å.", "In every placing that PET-MAD tried, some atom left its layer, so this interface is not abrupt."]}, "run_times": ["search of a film's placings with PET-MAD (82 atoms): 51 s on 16 vCPUs (Intel Xeon).", "r²SCAN+rVV10 relaxation of a slab, 5 runs (28 to 82 atoms): 15 to 409 s each on 16 vCPUs (AMD EPYC, Intel Xeon)."]}